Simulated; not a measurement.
{"formula": "MoTe2", "space_group": "P6_3/mmc", "property": "a dopant's or impurity's charge states, levels and formation energy", "of": {"defect": "Au on Mo's site"}, "series": ["Guests on Mo's site in MoTe2 (P6_3/mmc)", "Au on Mo's site in different crystals"], "results": {"r²SCAN+rVV10": {"method": {"name": "r²SCAN+rVV10 supercell at one k-point, searched from several starting structures in PBEsol, corrected for its size, and set against HSE06's band edges, with the energies of the states that are stable or nearly so from a larger supercell of 114 atoms at four k-points", "program": "VASP 6.6.1 for the supercells and the alignment of the band edges, and our DFT code for the host's permittivities, gap in HSE06 and competing phases, with our own scripts for the search, the relaxations and the size correction", "known_error": "As it's run here, against 33 measured levels of 4d and 5d metals on a site (21 in Si or Ge), this method was 0.18 eV off on average, or 14% of the gap (35% at worst), and mostly too high, where guessing mid-gap is 26% off. Any that it didn't find in the gap (5) count as at its edge. That passed our mark. The tests of the method as it's run here weren't blind: the calculation, and our rules for which values count, were refined after results on those cases had been seen, though nothing was fitted to them. Formation energies were checked only for 8 interstitial 3d metals in Si, and were 0.43 eV (16%) from measured ones on average, and mostly too low.", "formation_energies": "They are VASP's, all raised by 0.01 eV, which is our DFT code's difference from it on single points at a charge of 0, each with its own elements. That is because VASP's PAW files here are lighter."}, "values": {"host_band_gap_in_HSE06_eV": 1.19, "stable_charges": [1, 0, -1, -2], "further_charges_may_be_stable": true, "transition_levels": [{"charges": "+1/0", "above_valence_band_eV": 0.45, "below_conduction_band_eV": 0.74}, {"charges": "0/-1", "above_valence_band_eV": 0.71, "below_conduction_band_eV": 0.48}, {"charges": "-1/-2", "above_valence_band_eV": 1.05, "below_conduction_band_eV": 0.14}], "formation_energy_with_fermi_level_at_valence_band_top_eV": {"+1": 2.94, "0": 3.39, "-1": 4.1, "-2": 5.15, "-3": 6.43}, "formation_energy_with_fermi_level_in_mid_gap_eV": 3.39, "growth_for_these_energies": {"chemical_potentials_from_elements_at_0_K_eV": {"Au": 0.0, "Mo": 0.0}}, "unpaired_electrons": {"+1": null, "0": null, "-1": null, "-2": 1}, "capture_of_a_carrier": {"charge_before": -1, "captures": "hole", "zero_phonon_line_eV": 0.71, "relaxation_energy_eV": 0.04, "mean_phonon_energy_meV": null, "huang_rhys_factor": null, "classical_barrier_to_nonradiative_capture_eV": null, "emission_peak_if_radiative_eV": 0.67, "emission_width_at_300_K_eV": 0.11}}, "bader_charges": {"method": "Bader's partition of r²SCAN+rVV10's density in our DFT code, on VASP's structures and spins, in units of e. They are usually much smaller than formal charges.", "by_the_cell's_charge": {"+2": {"guest": -0.37, "atom_that_it_replaces": 0.68, "nearest_neighbours": [{"element": "Te", "count": 6, "mean_charge": -0.06, "in_the_perfect_crystal": -0.34}]}, "+1": {"guest": -0.38, "atom_that_it_replaces": 0.68, "nearest_neighbours": [{"element": "Mo", "count": 2, "mean_charge": 0.73, "in_the_perfect_crystal": 0.68}, {"element": "Te", "count": 5, "mean_charge": -0.11, "in_the_perfect_crystal": -0.34}]}, "0": {"guest": -0.39, "atom_that_it_replaces": 0.68, "nearest_neighbours": [{"element": "Mo", "count": 2, "mean_charge": 0.71, "in_the_perfect_crystal": 0.68}, {"element": "Te", "count": 5, "mean_charge": -0.14, "in_the_perfect_crystal": -0.34}]}, "−1": {"guest": -0.38, "atom_that_it_replaces": 0.68, "nearest_neighbours": [{"element": "Mo", "count": 2, "mean_charge": 0.7, "in_the_perfect_crystal": 0.68}, {"element": "Te", "count": 5, "mean_charge": -0.18, "in_the_perfect_crystal": -0.34}]}, "−2": {"guest": -0.38, "atom_that_it_replaces": 0.68, "nearest_neighbours": [{"element": "Mo", "count": 2, "mean_charge": 0.67, "in_the_perfect_crystal": 0.68}, {"element": "Te", "count": 5, "mean_charge": -0.22, "in_the_perfect_crystal": -0.34}]}}}, "second_code": {"method": "Our DFT code repeated the stable states in r²SCAN+rVV10 as single points on VASP's structures and spins, with its own PAW files and its own energies of the elements. It then searched each for a lower electronic state, with the spin free and the atoms held. The structures, the band edges, any change in a larger supercell and any hydrogen-like estimate are taken from the first calculation, so those aren't checked.", "levels_above_valence_band": {"(+1/0)": {"VASP_eV": 0.45, "dft_eV": 0.45, "difference_as_percent_of_the_gap": 0.2}, "(0/−1)": {"VASP_eV": 0.71, "dft_eV": 0.71, "difference_as_percent_of_the_gap": 0.3}, "(−1/−2)": {"VASP_eV": 1.05, "dft_eV": 1.06, "difference_as_percent_of_the_gap": 0.8}}, "formation_energy_from_the_elements_in_mid_gap": {"VASP_eV": 3.39, "dft_eV": 3.39, "difference_as_percent": 0.1}, "search_by_charge": {"+2": "It found no state more than 0.05 eV lower.", "+1": "It found no state more than 0.05 eV lower.", "0": "It found no state more than 0.05 eV lower.", "−1": "It found no state more than 0.05 eV lower.", "−2": "It found no state more than 0.05 eV lower."}}}, "HSE06": {"method": {"name": "HSE06 supercell at one k-point, with the atoms relaxed from where r²SCAN+rVV10 left them after a search in PBEsol, and from its own state with a further hole, and corrected for its size, with r²SCAN+rVV10's changes of energy in a larger supercell of 114 atoms at four k-points", "program": "Our DFT code, after the semilocal runs in VASP 6.6.1, with our own scripts for the search, the relaxations and the size correction", "known_error": "As it's run here, against 33 measured levels of 4d and 5d metals on a site (21 in Si or Ge), this method was 0.12 eV off on average, or 10% of the gap (32% at worst), and mostly too high, where guessing mid-gap is 26% off. Any that it didn't find in the gap (6) count as at its edge. That passed our mark. The tests of the method as it's run here weren't blind: the calculation, and our rules for which values count, were refined after results on those cases had been seen, though nothing was fitted to them."}, "values": {"host_band_gap_eV": 1.21, "stable_charges": null, "transition_levels": [{"charges": "+1/0", "above_valence_band_eV": null, "below_conduction_band_eV": null}, {"charges": "0/-1", "above_valence_band_eV": null, "below_conduction_band_eV": null}, {"charges": "-1/-2", "above_valence_band_eV": null, "below_conduction_band_eV": null}]}}, "DD-RSH-CAM": {"method": {"name": "DD-RSH-CAM supercell at one k-point, with the atoms relaxed from where r²SCAN+rVV10 left them after a search in PBEsol, and from its own state with a further hole, and corrected for its size, with r²SCAN+rVV10's changes of energy in a larger supercell of 114 atoms at four k-points", "program": "Our DFT code, after the semilocal runs in VASP 6.6.1, with our own scripts for the search, the relaxations and the size correction", "known_error": "As it's run here, against 31 measured levels of 4d and 5d metals on a site (21 in Si or Ge), this method was 0.17 eV off on average, or 13% of the gap (32% at worst), and mostly too high, where guessing mid-gap is 25% off. Any that it didn't find in the gap (6) count as at its edge. That passed our mark. It gave no value for 2 more. The tests of the method as it's run here weren't blind: the calculation, and our rules for which values count, were refined after results on those cases had been seen, though nothing was fitted to them."}, "values": {"host_band_gap_eV": 1.14, "stable_charges": null, "transition_levels": [{"charges": "+1/0", "above_valence_band_eV": null, "below_conduction_band_eV": null}, {"charges": "0/-1", "above_valence_band_eV": null, "below_conduction_band_eV": null}, {"charges": "-1/-2", "above_valence_band_eV": null, "below_conduction_band_eV": null}]}}}, "formation_energy_from_the_elements_in_mid_gap": {"about": "The guest comes from its element at 0 K, and any atom that it replaces returns to its own, so no compound limits their chemical potentials. The Fermi level is in the middle of HSE06's gap, and each method has its own lowest charge there. The elements have r²SCAN's structures and magnetic orders in each method, but for weak moments and moves worth under 0.05 eV, and any change that r²SCAN found in a larger supercell is added in each, unless the notes on HSE06 say otherwise. Unless it's noted otherwise, the r²SCAN and rev-vdW-DF2 values are VASP's, shifted by our DFT code's difference from it on single points in r²SCAN. The HSE06 value comes from the same code and supercells as its levels, with no dispersion forces. The rev-vdW-DF2 value comes from single points in VASP on r²SCAN's structures and spins, at each charge within 0.5 eV of the lowest in r²SCAN. HSE06's and rev-vdW-DF2's formation energies haven't been checked against measurements.", "r²SCAN+rVV10": {"program": "VASP, shifted towards our DFT code", "charge": 0, "energy_eV": 3.39}, "HSE06": {"no_value": "It isn't settled in this method."}, "rev-vdW-DF2": {"program": "VASP, shifted towards our DFT code", "charge": 0, "energy_eV": 3.2}, "agreement": {"on_the_sign": "they agree", "spread_eV": 0.19, "spread_as_percent_of_the_mean_size": 6}}, "explaining_quantities": {"about": "These are for the first supercell, and the charges that came out stable, except those whose energy is only an estimate. Each functional relaxes from the last one's structure, and stops once it's predicted to gain under 8 meV more (16 in r²SCAN, after its first step), so distances may be a few hundredths of an Å off its own minimum, or still the last one's. One k-point can split bonds that should be equal, by as much as 6% for a soft centre in a narrow gap, and so a splitting of that size doesn't show a real distortion. A guest's move off its site may be false too. Orbitals are Kohn–Sham ones at the supercell's one k-point, which misses the band edges, and count from that functional's own valence-band top with no correction for the cell's charge, so they aren't transition levels. The nearest atoms needn't all be bonded.", "host_band_edges_on_r²SCAN+rVV10's_structure_with_the_mean_potentials_aligned": {"r²SCAN+rVV10": {"valence_band_top_eV": 0.0, "conduction_band_bottom_eV": 0.86}, "HSE06": {"valence_band_top_eV": -0.25, "conduction_band_bottom_eV": 0.94}}, "host_static_permittivity_in_r²SCAN_principal_values": [8.9, 20.4, 20.4], "r²SCAN+rVV10": {"moments_and_shares": "within VASP's atomic spheres", "nearest_atoms_of_the_replaced_atom_Å": {"Te": [2.71, 2.71, 2.72, 2.72, 2.72, 2.72]}, "by_charge": {"+2": {"is_settled": false, "nearest_atoms_Å": {"Te": [2.75, 2.75, 2.75, 2.75, 2.76, 2.76]}, "guest_off_its_site_Å": 0.03, "largest_move_of_a_host_atom_Å": 0.26, "the_cell's_moment_μB": 1, "moment_on_the_guest_μB": 0.01, "highest_filled_orbital": {"eV": -0.13, "percent_on_the_guest": 2}, "lowest_empty_orbital": {"eV": 0.13, "percent_on_the_guest": 2}}, "+1": {"is_settled": false, "nearest_atoms_Å": {"Te": [2.66, 2.67, 2.68, 2.69, 2.93], "Mo": [3.13, 3.14]}, "guest_off_its_site_Å": 0.66, "largest_move_of_a_host_atom_Å": 0.32, "the_cell's_moment_μB": 2, "moment_on_the_guest_μB": 0.03, "highest_filled_orbital": {"eV": -0.01, "percent_on_the_guest": 2}, "lowest_empty_orbital": {"eV": 0.31, "percent_on_the_guest": 5}}, "0": {"is_settled": false, "nearest_atoms_Å": {"Te": [2.65, 2.66, 2.67, 2.68, 2.9], "Mo": [3.09, 3.12]}, "guest_off_its_site_Å": 0.7, "largest_move_of_a_host_atom_Å": 0.32, "the_cell's_moment_μB": 1, "moment_on_the_guest_μB": 0.0, "highest_filled_orbital": {"eV": 0.24, "percent_on_the_guest": 2}, "lowest_empty_orbital": {"eV": 0.48, "percent_on_the_guest": 5}}, "-1": {"is_settled": false, "nearest_atoms_Å": {"Te": [2.65, 2.65, 2.66, 2.67, 2.96], "Mo": [3.07, 3.07]}, "guest_off_its_site_Å": 0.73, "largest_move_of_a_host_atom_Å": 0.32, "the_cell's_moment_μB": 2, "moment_on_the_guest_μB": 0.03, "highest_filled_orbital": {"eV": 0.48, "percent_on_the_guest": 4}, "lowest_empty_orbital": {"percent_on_the_guest": 6}}, "-2": {"nearest_atoms_Å": {"Te": [2.63, 2.64, 2.65, 2.66, 3.14], "Mo": [3.01, 3.04]}, "guest_off_its_site_Å": 0.82, "largest_move_of_a_host_atom_Å": 0.32, "the_cell's_moment_μB": 1, "moment_on_the_guest_μB": 0.0, "highest_filled_orbital": {"eV": 0.69, "percent_on_the_guest": 5}, "lowest_empty_orbital": {"eV": 1.05, "percent_on_the_guest": 4}}}}, "HSE06": {"moments_and_shares": "Hirshfeld's and Voronoi's, in our DFT code", "nearest_atoms_of_the_replaced_atom_Å": {"Te": [2.7, 2.7, 2.71, 2.71, 2.71, 2.71]}, "by_charge": {"+2": {"is_settled": false, "nearest_atoms_Å": {"Te": [2.74, 2.74, 2.74, 2.74, 2.75, 2.75]}, "guest_off_its_site_Å": 0.02, "largest_move_of_a_host_atom_Å": 0.25, "the_cell's_moment_μB": 1, "moment_on_the_guest_μB": 0.02, "highest_filled_orbital": {"eV": -0.16, "percent_on_the_guest": 0}, "lowest_empty_orbital": {"eV": 0.38, "percent_on_the_guest": 2}}, "+1": {"is_settled": false, "nearest_atoms_Å": {"Te": [2.65, 2.67, 2.67, 2.68, 2.91], "Mo": [3.13, 3.13]}, "guest_off_its_site_Å": 0.66, "largest_move_of_a_host_atom_Å": 0.33, "the_cell's_moment_μB": 2, "moment_on_the_guest_μB": 0.04, "highest_filled_orbital": {"eV": -0.16, "percent_on_the_guest": 2}, "lowest_empty_orbital": {"eV": 0.58, "percent_on_the_guest": 4}}, "0": {"is_settled": false, "nearest_atoms_Å": {"Te": [2.64, 2.66, 2.66, 2.67, 2.94], "Mo": [3.11, 3.11]}, "guest_off_its_site_Å": 0.69, "largest_move_of_a_host_atom_Å": 0.31, "the_cell's_moment_μB": 1, "moment_on_the_guest_μB": -0.01, "highest_filled_orbital": {"eV": 0.05, "percent_on_the_guest": 4}, "lowest_empty_orbital": {"eV": 0.93, "percent_on_the_guest": 4}}, "-1": {"is_settled": false, "nearest_atoms_Å": {"Te": [2.64, 2.64, 2.66, 2.66, 2.96], "Mo": [3.07, 3.08]}, "guest_off_its_site_Å": 0.74, "largest_move_of_a_host_atom_Å": 0.32, "the_cell's_moment_μB": 2, "moment_on_the_guest_μB": 0.03, "highest_filled_orbital": {"eV": 0.5, "percent_on_the_guest": 3}, "lowest_empty_orbital": {"eV": 1.14, "percent_on_the_guest": 5}}, "-2": {"is_settled": false, "nearest_atoms_Å": {"Te": [2.62, 2.63, 2.64, 2.65, 3.13], "Mo": [3.02, 3.07]}, "guest_off_its_site_Å": 0.81, "largest_move_of_a_host_atom_Å": 0.32, "the_cell's_moment_μB": 1, "moment_on_the_guest_μB": -0.01, "highest_filled_orbital": {"eV": 0.72, "percent_on_the_guest": 5}, "lowest_empty_orbital": {"eV": 1.44, "percent_on_the_guest": 2}}}}, "DD-RSH-CAM": {"moments_and_shares": "Hirshfeld's and Voronoi's, in our DFT code", "nearest_atoms_of_the_replaced_atom_Å": {"Te": [2.7, 2.7, 2.71, 2.71, 2.71, 2.71]}, "by_charge": {"+2": {"is_settled": false, "nearest_atoms_Å": {"Te": [2.75, 2.76, 2.76, 2.76, 2.76, 2.76]}, "guest_off_its_site_Å": 0.02, "largest_move_of_a_host_atom_Å": 0.25, "the_cell's_moment_μB": 1, "moment_on_the_guest_μB": 0.02, "highest_filled_orbital": {"eV": -0.13, "percent_on_the_guest": 0}, "lowest_empty_orbital": {"eV": 0.4, "percent_on_the_guest": 2}}, "+1": {"is_settled": false, "nearest_atoms_Å": {"Te": [2.66, 2.68, 2.68, 2.69, 2.93], "Mo": [3.14, 3.14]}, "guest_off_its_site_Å": 0.66, "largest_move_of_a_host_atom_Å": 0.32, "the_cell's_moment_μB": 2, "moment_on_the_guest_μB": 0.04, "highest_filled_orbital": {"eV": -0.09, "percent_on_the_guest": 2}, "lowest_empty_orbital": {"eV": 0.56, "percent_on_the_guest": 4}}, "0": {"is_settled": false, "nearest_atoms_Å": {"Te": [2.66, 2.67, 2.68, 2.68, 2.96], "Mo": [3.11, 3.12]}, "guest_off_its_site_Å": 0.68, "largest_move_of_a_host_atom_Å": 0.31, "the_cell's_moment_μB": 1, "moment_on_the_guest_μB": -0.01, "highest_filled_orbital": {"eV": 0.1, "percent_on_the_guest": 4}, "lowest_empty_orbital": {"eV": 0.84, "percent_on_the_guest": 4}}, "-1": {"is_settled": false, "nearest_atoms_Å": {"Te": [2.65, 2.66, 2.67, 2.67, 2.97], "Mo": [3.08, 3.09]}, "guest_off_its_site_Å": 0.73, "largest_move_of_a_host_atom_Å": 0.32, "the_cell's_moment_μB": 2, "moment_on_the_guest_μB": 0.03, "highest_filled_orbital": {"eV": 0.49, "percent_on_the_guest": 3}, "lowest_empty_orbital": {"eV": 1.09, "percent_on_the_guest": 5}}, "-2": {"is_settled": false, "nearest_atoms_Å": {"Te": [2.64, 2.65, 2.65, 2.66, 3.13], "Mo": [3.06, 3.11]}, "largest_move_of_a_host_atom_Å": 0.3, "the_cell's_moment_μB": 1, "moment_on_the_guest_μB": -0.01, "highest_filled_orbital": {"eV": 0.67, "percent_on_the_guest": 3}, "lowest_empty_orbital": {"eV": 1.37, "percent_on_the_guest": 4}}}}}, "structure": {"host": {"relaxed_in": "r²SCAN+rVV10", "relaxed_by": "our DFT code", "cell": {"a": 3.542, "c": 14.181}, "sites": [["Mo", "2c", "1/3", "2/3", 0.25], ["Te", "4f", "1/3", "2/3", 0.6235]], "starting_structure": "a measured one from the Crystallography Open Database"}, "defect_in_r²SCAN+rVV10": {"supercell_vectors_Å": [[10.627, 0.0, 0.0], [5.313, 9.203, 0.0], [0.0, 0.0, 14.181]], "the_16_nearest_atoms_from_the_guest_by_charge_Å": {"+2, not settled": [["Te", -1.88, -1.1, 1.68], ["Te", -0.02, 2.16, 1.7], ["Te", -0.02, 2.16, -1.7], ["Te", -1.88, -1.1, -1.68], ["Te", 1.86, -1.12, -1.7], ["Te", 1.86, -1.12, 1.71], ["Mo", -1.88, 3.24, 0.0], ["Mo", 3.75, -0.1, 0.0], ["Mo", 1.86, -3.26, 0.0], ["Mo", 1.8, 3.3, 0.0], ["Mo", -3.78, -0.05, 0.0], ["Mo", -1.94, -3.28, 0.0], ["Te", 3.48, 2.0, -1.76], ["Te", 3.48, 2.0, 1.76], ["Te", -3.57, 2.03, 1.78], ["Te", -3.57, 2.03, -1.78]], "+1, not settled": [["Te", -2.01, -0.41, 1.69], ["Te", -1.91, -0.32, -1.84], ["Te", 2.0, -0.45, 1.72], ["Te", 1.9, -0.37, -1.86], ["Te", -0.03, 2.59, 1.36], ["Mo", 1.91, -2.48, -0.1], ["Mo", -1.94, -2.47, -0.11], ["Te", -0.05, 2.84, -1.95], ["Te", -0.01, -3.42, 1.64], ["Mo", 3.77, 0.6, -0.12], ["Mo", -3.8, 0.66, -0.12], ["Te", -0.01, -3.39, -1.87], ["Mo", -1.9, 3.84, -0.2], ["Mo", 1.78, 3.9, -0.18], ["Te", 3.48, 2.69, 1.62], ["Te", -3.58, 2.72, 1.65]], "0, not settled": [["Te", -2.05, -0.38, 1.64], ["Te", 2.02, -0.43, 1.68], ["Te", -1.89, -0.26, -1.86], ["Te", 1.89, -0.31, -1.88], ["Te", -0.04, 2.59, 1.31], ["Mo", 1.89, -2.43, -0.14], ["Mo", -1.93, -2.44, -0.16], ["Te", -0.06, 2.91, -2.11], ["Te", -0.02, -3.42, 1.59], ["Mo", 3.81, 0.59, -0.17], ["Te", -0.02, -3.37, -1.92], ["Mo", -3.85, 0.67, -0.17], ["Mo", -1.86, 3.86, -0.31], ["Mo", 1.71, 3.93, -0.26], ["Te", 3.44, 2.72, 1.53], ["Te", -3.55, 2.75, 1.56]], "-1, not settled": [["Te", -2.03, -0.36, 1.66], ["Te", -1.88, -0.24, -1.86], ["Te", 2.03, -0.39, 1.68], ["Te", 1.88, -0.28, -1.87], ["Te", -0.03, 2.63, 1.35], ["Mo", -1.9, -2.41, -0.15], ["Mo", 1.9, -2.41, -0.14], ["Te", -0.04, 2.94, -2.15], ["Te", -0.01, -3.39, 1.6], ["Te", 0.0, -3.34, -1.92], ["Mo", 3.83, 0.6, -0.16], ["Mo", -3.83, 0.67, -0.16], ["Mo", 1.71, 3.95, -0.27], ["Mo", -1.79, 3.92, -0.27], ["Te", 3.45, 2.75, 1.51], ["Te", -3.52, 2.78, 1.55]], "-2": [["Te", -2.01, -0.24, 1.68], ["Te", -1.91, -0.16, -1.82], ["Te", 1.9, -0.21, -1.84], ["Te", 2.01, -0.29, 1.72], ["Mo", 1.9, -2.33, -0.1], ["Mo", -1.94, -2.34, -0.1], ["Te", -0.02, 2.77, 1.46], ["Te", -0.04, 2.99, -2.04], ["Te", -0.01, -3.29, 1.65], ["Te", -0.01, -3.25, -1.87], ["Mo", 3.82, 0.7, -0.11], ["Mo", -3.85, 0.77, -0.12], ["Mo", -1.79, 4.01, -0.2], ["Mo", 1.67, 4.09, -0.18], ["Te", 3.43, 2.85, 1.57], ["Te", 3.45, 2.83, -1.85]]}}}, "notes": {"on all the methods": ["Charges from +3 to −3 were calculated, in a supercell of 54 atoms whose images lie 10.6 Å apart. There, at one mean-value k-point, away from Γ, VASP relaxed 97 defect structures with PBEsol, and then, with r²SCAN+rVV10, the best at each charge that the defect held. A relaxation stops, often at its first step in the second functional, once it is predicted to gain under 4 meV more in the first or 8 meV in the second (16 after its first step), and that gain is counted. One that runs out of steps may have up to 50 meV left. The size correction (after Kumagai and Oba) uses a static permittivity of 9 to 20 by axis. That correction takes the crystal as uniform, and served for the search's comparisons of sites, structures and spins in PBEsol and r²SCAN+rVV10, and for relaxation energies. For the formation energies and levels it was then replaced, in each functional and supercell, by a like correction for a Gaussian charge in a stack of dielectric slabs, one for each layer, with 0.5 Å of vacuum between them and the same overall permittivities. That includes a dipole across the nearest gap between layers, whose size was matched to the far atoms' potentials. None of the tests against measurements used the slabs. Of the structures in PBEsol, 52 began from random distortions, at charges of +3, +2, +1, 0, −1, −2 and −3. Where PBEsol left other forms near the best there, the lowest few were relaxed in r²SCAN+rVV10 too. Last, eight in PBEsol began from the best structure of a nearby charge. That stage found no clearly lower state that is counted. Since the first supercell's size can decide between close structures, ten more of them, at charges of +3, +2, +1, 0, −1 and −2, were relaxed in r²SCAN+rVV10 in a larger one too. So were two that came of relaxing a winner's structure at a nearby charge in the first supercell, at charges of +3 and +2. For the charge +1 such a structure lies 0.16 eV (13% of HSE06's gap) below the earlier choice there, and about level with it in the first supercell. It takes that one's place in both cells. Of those, two gave no usable comparison. A structure that was replaced didn't go on to the hybrids, in which it could be the lower.", "At a charge of +3 the larger supercell changed the energy by far more than is usual, so the two cells may have relaxed to different structures, and the energies and levels there are less sure.", "Only the nearest neighbours are listed, so longer bonds may be left out.", "Every value leaves out spin–orbit coupling, which in r²SCAN+rVV10 hardly changes the host's gap. It is strong in the 5d shell of Au, so any level or spin that involves that shell is less sure.", "The host was relaxed with its symmetry kept. On a coarser k-mesh that both codes took, VASP's gap with the supercell's PAW files differs from our DFT code's in HSE06 by −0.004 eV (−0.3%), and in DD-RSH-CAM by +0.008 eV (+0.7%).", "DD-RSH-CAM's share of exact exchange comes from the electronic permittivity in r²SCAN, and wasn't made self-consistent. Fitted to the screening in the random-phase approximation on r²SCAN's bands, its inverse range is 1.32 Å⁻¹.", "The search can still miss a lower structure. In 91 settled defects of a random sample, twelve further random starting structures at each charge that they held lowered the least energy at some Fermi level by over 0.1 eV in 11, in r²SCAN's first supercell. The median of those falls was 0.4 eV (17% of the gap), and the largest 1.9 eV. Counting unstable charges too, 27 of 424 states fell by over 0.1 eV. This record's values include no such further random structures.", "To scale any error here, 0.1 eV is 8.4% of this crystal's gap in HSE06. The tests and other runs of ours that the methods' notes cite mostly used earlier builds of the programs."], "on r²SCAN+rVV10": ["Aligned by the mean electrostatic potential, HSE06's valence-band top lies 0.25 eV below r²SCAN+rVV10's, and its conduction-band bottom 0.08 eV above r²SCAN+rVV10's, whose gap is 0.86 eV with the supercell's settings. Unless it is said below, a deep level stays put while those edges move, so its depth changes by that edge's shift.", "With r²SCAN+rVV10, VASP also relaxed the states that are stable or nearly so in a larger supercell, of 114 atoms whose images lie 15.4 Å apart, and corrected them likewise. That changed their energies by +0.84 eV at +3, +0.45 eV at +2, +0.22 eV at +1, +0.16 eV at 0, +0.09 eV at −1, +0.06 eV at −2 and −0.14 eV at −3. In that cell they and the perfect crystal were last relaxed with four k-points in place of one, which by itself changed their energies by up to 0.04 eV. The results include those changes, while the structures and the relaxation that follows a capture are the first cell's. Any other charge takes the change of the nearest one that was repeated, or of that one's earlier structure where the larger cell chose another. Counting from the valence-band top, and with the structures that the larger cell chose, the first cell alone gave (+3/+2) at 0.08 eV; (+2/+1) at 0.36 eV; (+1/0) at 0.51 eV; (0/−1) at 0.78 eV; (−1/−2) at 1.08 eV. Not all of that is settled. A still larger cell might move (+2/+1) and the formation energy by up to as much again, either way.", "At a charge of −1, with two unpaired electrons and 76% of the atoms' spin on five Mo, it has 5 Te at 2.65 to 2.96 Å and 2 Mo at 3.07 Å, where Mo had 6 Te at 2.72 Å (of which 1 Te is now 3.65 Å away), and lies 0.7 Å off the site. At a charge of −2, with one unpaired electron and 62% of the atoms' spin on three Mo, it has 5 Te at 2.63 to 3.14 Å and 2 Mo at 3.01 to 3.04 Å, where Mo had 6 Te at 2.72 Å (of which 1 Te is now 3.62 Å away), and lies 0.8 Å off the site. At a charge of 0, with one unpaired electron and 54% of the atoms' spin on three Mo, it has 5 Te at 2.65 to 2.90 Å and 2 Mo at 3.09 to 3.12 Å, where Mo had 6 Te at 2.72 Å (of which 1 Te is now 3.60 Å away), and lies 0.7 Å off the site. At a charge of +1, with two unpaired electrons and 70% of the atoms' spin on four Mo and one Te, it has 5 Te at 2.66 to 2.93 Å and 2 Mo at 3.14 Å, where Mo had 6 Te at 2.72 Å (of which 1 Te is now 3.44 Å away), and lies 0.7 Å off the site. At a charge of +2, with one unpaired electron and 54% of the atoms' spin on two Mo, it has 6 Te at 2.75 Å, where Mo had 6 Te at 2.72 Å.", "At a charge of −1 the defect can capture a hole from the valence-band top, which frees 0.71 eV. The atoms then move, by 1.5 amu^½ Å in mass-weighted distance, and give 0.04 eV to phonons, so the emission peaks at 0.67 eV. They relax too little within the cell for the phonons' energy to be told from noise, but by a classical estimate the band is 0.11 eV wide at half its height at 300 K. As it came, that energy is 16 meV, for a Huang–Rhys factor of 2.6, which is only for information. The two states' parabolas cross 2.6 eV up, which is the classical barrier to capture without light. Any error in HSE06's gap passes into these energies. This isn't the light of a transition within Au's own d or f shells, which wasn't calculated. With so little relaxation the barrier can't be told from noise either. In our tests of an earlier version of this method in GaN, emission peaks were 0.15 to 0.9 eV too low, or 4 to 26% of its gap. This capture's relaxation rests on one k-point in the first supercell, and has no usable check on more. ", "Each layer's mean position in its plane was held, since in a supercell one defect can make whole layers slide, as it couldn't in a large crystal. Where Au has a partly filled d or f shell, its levels are less sure, since r²SCAN misplaces such a shell. The spin isn't settled, since in the first supercell, with no unpaired electrons the charge of +1 lies only about 0.09 eV higher than with two; and with three unpaired electrons the charge of 0 lies only about 0.01 eV higher than with one; and with no unpaired electrons the charge of −1 lies only about 0.09 eV higher than with two. That near the conduction-band bottom, and at so high a charge, (−1/−2) may not lie in the gap at all, given the error of the correction for the cell's size. No sure result came of the search for a distortion that traps a hole at a charge of −3, so a lower state at a charge of −2 may have been missed.", "At a charge of +2 the last hole lies on the host, is repelled by the defect, and is bound by less than the valence-band top moves from r²SCAN to HSE06, so that charge isn't counted. Whether a charge more positive than +1 is stable isn't known, since that turns on an energy that this method can't give.", "These numbers aren't settled, and are only for information. With the Fermi level at the valence-band top, the formation energy came out at 3.13 eV at a charge of +3 and 2.82 eV at +2. Counted from the valence-band top, the runs put the level (+2/+1) at 0.12 eV.", "The formation energies count from the elements at 0 K, and not from a real growth, since a compound that limits that is held out so that predictions can be checked on it. So they don't tell how readily the defect forms, and may be below zero."], "on HSE06": ["Our DFT code then relaxed the perfect cell and eleven of the defect's structures in HSE06, on the same lattice but without dispersion forces. The perfect cell's atoms moved by up to 0.02 Å, which gained 0.13 eV, and the defect's structures were given the same moves beforehand. The valence-band top and the gap of 1.21 eV are HSE06's by our DFT code for the crystal's own cell, whose atoms were relaxed likewise, but on a k-mesh and with its symmetry kept. That widened the gap by 0.02 eV.", "A charge of +2 isn't counted, since in r²SCAN the last carrier at +2 lies on the host, and is repelled by the defect.", "At each structure's end our DFT code searched for a lower electronic state, with the net spin free. The atoms were held in that search, so it can miss a state that is lower only once they have moved. At a charge of −3 that search didn't finish.", "At a charge of +1 the defect was also relaxed from this hybrid's state at a charge of 0, with a further hole put on another Te nearby, which gave no clearly lower state with that hole trapped.", "With r²SCAN+rVV10, VASP also relaxed the states that are stable or nearly so in a larger supercell, of 114 atoms whose images lie 15.4 Å apart, and corrected them likewise. That changed their energies by +0.84 eV at +3, +0.45 eV at +2, +0.22 eV at +1, +0.16 eV at 0, +0.09 eV at −1, +0.06 eV at −2 and −0.14 eV at −3. In that cell they and the perfect crystal were last relaxed with four k-points in place of one, which by itself changed their energies by up to 0.04 eV. HSE06 wasn't run in that cell, and its energies at those charges are given the same changes. A still larger cell might move a level by up to as much again, either way. Any other charge takes the change of the nearest one that was repeated, or of that one's earlier structure where the larger cell chose another.", "As the Fermi level rises through the gap, the defect's charge seems to go from +2 to +1, then 0, then −1, then −2. (+2/+1) isn't settled, and came out 0.01 eV above the valence-band top and 1.20 eV below the conduction-band bottom. (+1/0) isn't settled, and came out 0.20 eV above the valence-band top and 1.01 eV below the conduction-band bottom. (0/−1) isn't settled, and came out 0.67 eV above the valence-band top and 0.54 eV below the conduction-band bottom. (−1/−2) isn't settled, and came out 0.94 eV above the valence-band top and 0.27 eV below the conduction-band bottom.", "Counting from the valence-band top, the study from r²SCAN+rVV10's energies, in HSE06's gap of 1.19 eV on r²SCAN's structure, has (+2/+1) at 0.12 eV; (+1/0) at 0.45 eV; (0/−1) at 0.71 eV; (−1/−2) at 1.05 eV. Not all of that study's levels are settled.", "At a charge of −1, with two unpaired electrons and 79% of the atoms' spin on five Mo, it has 5 Te at 2.64 to 2.96 Å and 2 Mo at 3.07 Å, where Mo had 6 Te at 2.71 Å (of which 1 Te is now 3.69 Å away), and lies 0.7 Å off the site. At a charge of 0, with one unpaired electron and 77% of the atoms' spin on five Mo and one Te, it has 5 Te at 2.64 to 2.94 Å and 2 Mo at 3.11 Å, where Mo had 6 Te at 2.71 Å (of which 1 Te is now 3.48 Å away), and lies 0.7 Å off the site. At a charge of −2, with one unpaired electron and 84% of the atoms' spin on six Mo, it has 5 Te at 2.62 to 3.13 Å and 2 Mo at 3.02 to 3.07 Å, where Mo had 6 Te at 2.71 Å (of which 1 Te is now 3.65 Å away), and lies 0.8 Å off the site. At a charge of +1, with two unpaired electrons and 61% of the atoms' spin on three Mo and one Te, it has 5 Te at 2.65 to 2.91 Å and 2 Mo at 3.13 Å, where Mo had 6 Te at 2.71 Å (of which 1 Te is now 3.44 Å away), and lies 0.7 Å off the site. At a charge of +2, with one unpaired electron and 54% of the atoms' spin on two Mo, it has 6 Te at 2.74 Å, where Mo had 6 Te at 2.71 Å.", "The defect's own relaxation in HSE06 gained 0.02 eV at +3, 0.01 eV at +2, 0.01 eV at +1, 0.08 eV at 0, 0.02 eV at −1, 0.03 eV at −2 and 0.01 eV at −3.", "The following capture's numbers are only for information, and aren't settled, since its level isn't. At a charge of −1 the defect can capture a hole from the valence-band top, which frees 0.67 eV. The atoms then move, by 2.7 amu^½ Å in mass-weighted distance, and give 0.10 eV to phonons, so the emission peaks at 0.56 eV. By the forces that set off that motion, the phonons' mean energy is 13 meV, and so the Huang–Rhys factor is 8.0. That makes the band 0.08 eV wide at half its height in the cold, and 0.17 eV at 300 K. The two states' parabolas cross 0.78 eV up, which is the classical barrier to capture without light. Any error in HSE06's gap passes into these energies.", "Each layer's mean position in its plane was held, since in a supercell one defect can make whole layers slide, as it couldn't in a large crystal. Where Au has a partly filled d or f shell, its levels are less sure, since its starting structures and spins come from semilocal functionals, and a hybrid too can misplace such a shell. That near the valence-band top, and at so high a charge, (+2/+1) may not lie in the gap at all, given the error of the correction for the cell's size. That near the conduction-band bottom, and at so high a charge, (−1/−2) may not lie in the gap at all, given the error of the correction for the cell's size. No sure result came of the search for a distortion that traps a hole at a charge of −3, so a lower state at a charge of −2 may have been missed.", "The search can miss holes that are trapped on separate anions, and the hybrid was given a further start for them only where its notes say so, on one choice of atoms. So a state with several holes may lie lower than any here, by some tenths of an eV or more, which would move or add levels on the valence band's side.", "A further hole began with its spin parallel to the others. "], "on DD-RSH-CAM": ["Our DFT code then relaxed the perfect cell and eleven of the defect's structures in DD-RSH-CAM, on the same lattice but without dispersion forces. The perfect cell's atoms moved by up to 0.02 Å, which gained 0.09 eV, and the defect's structures were given the same moves beforehand. The valence-band top and the gap of 1.14 eV are DD-RSH-CAM's by our DFT code for the crystal's own cell, whose atoms were relaxed likewise, but on a k-mesh and with its symmetry kept. That widened the gap by 0.01 eV. DD-RSH-CAM's share of exact exchange falls from 100% at short range to 6% at long range, which is the inverse of the crystal's electronic permittivity, and is half way between at 0.4 Å. Where a band edge is made of d levels whose shell isn't full, DD-RSH-CAM's gap can be far too wide: by 1 to 3 eV in the monoxides from MnO to NiO (Liu et al., 2020, J. Phys.: Condens. Matter 32, 015502). In our tests it is 0.7 eV too wide in TiO₂, whose shell is empty, and in LiCoO₂, whose cobalt has no moment, it is 6.5 eV where HSE06 gives 4.2.", "A charge of +2 isn't counted, since in r²SCAN the last carrier at +2 lies on the host, and is repelled by the defect.", "At each structure's end our DFT code searched for a lower electronic state, with the net spin free. The atoms were held in that search, so it can miss a state that is lower only once they have moved. At a charge of −3 it found a state 0.20 eV lower, with a net moment of 0.0 μB, which isn't counted, since the host's atoms take moments in it.", "At a charge of +1 the defect was also relaxed from this hybrid's state at a charge of 0, with a further hole put on another Te nearby, which gave no clearly lower state with that hole trapped.", "With r²SCAN+rVV10, VASP also relaxed the states that are stable or nearly so in a larger supercell, of 114 atoms whose images lie 15.4 Å apart, and corrected them likewise. That changed their energies by +0.84 eV at +3, +0.45 eV at +2, +0.22 eV at +1, +0.16 eV at 0, +0.09 eV at −1, +0.06 eV at −2 and −0.14 eV at −3. In that cell they and the perfect crystal were last relaxed with four k-points in place of one, which by itself changed their energies by up to 0.04 eV. DD-RSH-CAM wasn't run in that cell, and its energies at those charges are given the same changes. A still larger cell might move a level by up to as much again, either way. Any other charge takes the change of the nearest one that was repeated, or of that one's earlier structure where the larger cell chose another.", "As the Fermi level rises through the gap, the defect's charge seems to go from +2 to +1, then 0, then −1, then −2. (+2/+1) isn't settled, and came out 0.02 eV above the valence-band top and 1.12 eV below the conduction-band bottom. (+1/0) isn't settled, and came out 0.18 eV above the valence-band top and 0.96 eV below the conduction-band bottom. (0/−1) isn't settled, and came out 0.64 eV above the valence-band top and 0.50 eV below the conduction-band bottom. (−1/−2) isn't settled, and came out 0.89 eV above the valence-band top and 0.25 eV below the conduction-band bottom.", "Counting from the valence-band top, the study from r²SCAN+rVV10's energies, in HSE06's gap of 1.2 eV, has (+2/+1) at 0.12 eV; (+1/0) at 0.45 eV; (0/−1) at 0.71 eV; (−1/−2) at 1.05 eV. That puts (+2/+1) 1.07 eV, (+1/0) 0.74 eV, (0/−1) 0.48 eV and (−1/−2) 0.14 eV below HSE06's conduction-band bottom. Not all of that study's levels are settled.", "At a charge of −1, with two unpaired electrons and 85% of the atoms' spin on six Mo, it has 5 Te at 2.65 to 2.97 Å and 2 Mo at 3.08 Å, where Mo had 6 Te at 2.71 Å (of which 1 Te is now 3.66 Å away), and lies 0.7 Å off the site. At a charge of 0, with one unpaired electron and 76% of the atoms' spin on five Mo and one Te, it has 5 Te at 2.66 to 2.96 Å and 2 Mo at 3.12 Å, where Mo had 6 Te at 2.71 Å (of which 1 Te is now 3.46 Å away), and lies 0.7 Å off the site. At a charge of −2, with one unpaired electron and 83% of the atoms' spin on six Mo, it has 5 Te at 2.64 to 3.13 Å and 2 Mo at 3.06 to 3.11 Å, where Mo had 6 Te at 2.71 Å (of which 1 Te is now 3.55 Å away), and lies 0.8 Å off the site. At a charge of +1, with two unpaired electrons and 68% of the atoms' spin on four Mo and one Te, it has 5 Te at 2.66 to 2.93 Å and 2 Mo at 3.14 Å, where Mo had 6 Te at 2.71 Å (of which 1 Te is now 3.44 Å away), and lies 0.7 Å off the site. At a charge of +2, with one unpaired electron and 53% of the atoms' spin on two Mo, it has 6 Te at 2.76 Å, where Mo had 6 Te at 2.71 Å.", "The defect's own relaxation in DD-RSH-CAM gained 0.03 eV at +3, 0.02 eV at +2, 0.02 eV at +1, 0.09 eV at 0, 0.02 eV at −1, 0.04 eV at −2 and 0.02 eV at −3.", "The following capture's numbers are only for information, and aren't settled, since its level isn't. At a charge of −1 the defect can capture a hole from the valence-band top, which frees 0.64 eV. The atoms then move, by 2.6 amu^½ Å in mass-weighted distance, and give 0.10 eV to phonons, so the emission peaks at 0.54 eV. By the forces that set off that motion, the phonons' mean energy is 12 meV, and so the Huang–Rhys factor is 8.1. That makes the band 0.08 eV wide at half its height in the cold, and 0.17 eV at 300 K. The two states' parabolas cross 0.76 eV up, which is the classical barrier to capture without light. Any error in DD-RSH-CAM's gap passes into these energies.", "Each layer's mean position in its plane was held, since in a supercell one defect can make whole layers slide, as it couldn't in a large crystal. Where Au has a partly filled d or f shell, its levels are less sure, since its starting structures and spins come from semilocal functionals, and a hybrid too can misplace such a shell. That near the valence-band top, and at so high a charge, (+2/+1) may not lie in the gap at all, given the error of the correction for the cell's size. That near the conduction-band bottom, and at so high a charge, (−1/−2) may not lie in the gap at all, given the error of the correction for the cell's size. No sure result came of the search for a distortion that traps a hole at a charge of −3, so a lower state at a charge of −2 may have been missed.", "The search can miss holes that are trapped on separate anions, and the hybrid was given a further start for them only where its notes say so, on one choice of atoms. So a state with several holes may lie lower than any here, by some tenths of an eV or more, which would move or add levels on the valence band's side.", "A further hole began with its spin parallel to the others. "]}, "run_times": ["HSE06 single point, with a search for lower states, in our DFT code, 2 runs (54 atoms): 593 to 724 s each on 8 vCPUs (AMD EPYC, Intel Xeon).", "HSE06 relaxation, with a search for lower states, in our DFT code, 12 runs (54 atoms): 332 to 9,016 s each on 8 vCPUs (AMD EPYC, Intel Xeon).", "HSE06 band edges of the host in our DFT code, 2 runs (6 atoms): 9 to 10 s each on 16 vCPUs (Intel Xeon).", "HSE06 relaxation of the host's own cell in our DFT code (6 atoms): 12 s on 8 vCPUs (AMD EPYC).", "DD-RSH-CAM single point, with a search for lower states, in our DFT code, 2 runs (54 atoms): 1,461 to 3,580 s each on 8 vCPUs (Intel Xeon).", "DD-RSH-CAM relaxation, with a search for lower states, in our DFT code, 12 runs (54 atoms): 308 to 9,101 s each on 8 vCPUs (AMD EPYC, Intel Xeon).", "DD-RSH-CAM band edges of the host in our DFT code, 2 runs (6 atoms): 14 to 15 s each on 16 vCPUs (Intel Xeon).", "DD-RSH-CAM relaxation of the host's own cell in our DFT code (6 atoms): 12 s on 8 vCPUs (AMD EPYC).", "HSE06 single point of a reference in our DFT code, 2 runs (1 atoms): 9 to 11 s each on 8 vCPUs (AMD EPYC).", "r²SCAN+rVV10 single point, with a search for lower states, in our DFT code, 6 runs (54 atoms): 200 to 1,041 s each on 8 vCPUs (AMD EPYC, Intel Xeon).", "r²SCAN+rVV10 single point of a reference in our DFT code, 2 runs (1 atoms): 4 s each on 8 vCPUs (AMD EPYC)."]}